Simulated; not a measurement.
{"formula": "ZnHfF6", "space_group": "Fm-3m", "property": "elastic stiffness", "method": {"name": "r²SCAN, from the stresses under strains of about 1% with the atoms relaxed, at 0 K", "program": "dft", "known_error": "In our tests of r²SCAN on semiconductors and insulators without moments, the bulk modulus was typically 6% from the measured one (167 crystals), and the shear modulus 4%, mostly too high (57)."}, "notes": ["The constants are the independent ones, in Voigt's notation.", "The first three moduli are a polycrystal's, as Hill's means of Reuss's and Voigt's bounds, and they give the sound speeds and the Debye temperature. The hydrostatic bulk modulus is a single crystal's, in the limit of zero pressure. The minimum conductivity is Cahill's estimate of what vibrations alone would carry in the same solid fully disordered, at high temperature, and isn't the crystal's.", "An elastically stable crystal can still have unstable vibrations.", "The values leave out spin–orbit coupling.", "The remaining notes are on the crystal's structure and ground state.", "The gap of a halide in r²SCAN is typically 25 to 35% too narrow, by our tests."], "caution": "Some of these results are doubtful; see the notes after them.", "values": {"bulk_modulus_GPa": 92.0, "shear_modulus_GPa": 34.2, "young_modulus_GPa": 91.4, "poisson_ratio": 0.33, "elastically_stable": true, "elastic_constants_GPa": {"C11": 195, "C12": 40.4, "C44": 18.4}, "density_g_per_cm3": 4.59, "hydrostatic_bulk_modulus_GPa": 92.0, "bulk_modulus_bounds_GPa": [92.0, 92.0], "shear_modulus_bounds_GPa": [26.5, 42.0], "universal_anisotropy_index": 2.9, "bulk_over_shear_modulus": 2.69, "young_moduli_along_x_y_z_GPa": [181, 181, 181], "linear_compressibilities_along_x_y_z_per_TPa": [3.63, 3.63, 3.63], "longitudinal_sound_speed_km_per_s": 5.47, "transverse_sound_speed_km_per_s": 2.73, "mean_sound_speed_km_per_s": 3.06, "debye_temperature_K": 361, "minimum_lattice_thermal_conductivity_W_per_m_K": 0.95}, "structure": {"cell": {"a": 8.029}, "sites": [["Zn", "4a", 0, 0, 0], ["Hf", "4b", 0.5, 0.5, 0.5], ["F", "24e", 0.251, 0, 0]], "relaxed_in": "r²SCAN", "starting_structure": "a calculated one from the Open Quantum Materials Database"}, "ground_state": {"method": "r²SCAN", "program": "dft", "energy_above_hull_meV_per_atom": 14, "magnetic_order": "none"}, "notes_on_the_results": {"notes": ["The crystal is so anisotropic that its polycrystal's shear modulus, and what follows from that, is only a rough guide."]}, "run_times": {"this_property": ["r²SCAN relaxation in a fixed cell for the elastic constants, 2 runs (8 atoms, 5×5×5 k-mesh, 3 steps): 14 to 16 s each on 4 vCPUs (AMD EPYC)."]}}